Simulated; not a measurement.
{"material": "amorphous Sn₇₃W₁₄Zn₁₃ oxide", "family": "amorphous oxide semiconductors", "design": {"base": "Sn", "second": "Zn", "second_percent": 13, "third": "W", "third_percent": 14, "fourth": null, "fourth_percent": 0}, "nominal_atomic_percent": {"O": 66.78, "Sn": 24.25, "W": 4.65, "Zn": 4.32}, "method": "One cell of this glass, which learned potentials quenched from the melt and DFT then relaxed. One cell's values scatter about the glass's. Springs kept the hot anions from pairing. So fast a quench leaves more disorder than a real glass has, and the composition may really crystallise or unmix. VASP then calculated the cells in r²SCAN+rVV10 at one k-point, without spin. A cell counts as relaxed if no force is over 0.15 eV/Å. A learned potential proposes how the ions follow a strain or a field, and directions in which it slides are pinned. That can leave one cell's modulus a fifth too high. The moduli are Voigt's averages, an upper bound. Neighbours are counted within 1.32 times the cation's usual distance to its three nearest anions, and their means are over the cations. The mean bond length averages each kind of bond's median. The formation energy is from the elements' crystals and molecules, whose runs had their own cutoff and k-meshes, with no correction. The electrons' responses are plain r²SCAN's. The spectrum is of independent electrons on a finer mesh, with the empty bands raised by HSE06's shift. Tauc's line is fitted where α is 30,000 to 200,000 per cm, and no gap is given where it ends well below the cells' lowest transitions. The index is at 633 nm, from ε∞ in a finite field, with that spectrum's dispersion.", "check_against_measurements": {"summary": "Against measurements on dense films and bulk glasses of oxides and oxynitrides, this method's mean error, and its root-mean-square error in a change, were: density 1% low and 5% (45 cases); Young's modulus 18% low and 21% (29 cases); index 1% high and 3% (34 cases); dielectric constant κ 3% low and 37% (76 cases); Tauc gap 13% low and 23% (31 cases, and 1 with no value). Over amorphous materials of all sorts, they were 1% high and 2% for 50 bond lengths, and 1% high and 13% for 53 coordination numbers. No formation energy or thermal conductivity was compared.", "properties": {"density": {"bar": "met", "least_change_taken_as_resolved": "12%"}, "Young's modulus": {"bar": "missed, with an error in a change of 21% (23% among films), against a bar of 11% and 64% for predicting no change", "least_change_taken_as_resolved": "26%"}, "refractive index": {"bar": "missed, with an error in a change of 4.1% among films, against a bar of 3.5% and 19% for predicting no change", "least_change_taken_as_resolved": "7%"}, "dielectric constant κ": {"bar": "missed, with an error in a change of 37% (45% among films), against a bar of 15% and 90% for predicting no change", "least_change_taken_as_resolved": "57%"}, "mean bond length": {"bar": "missed, with an error in a change of 2.7% among films, against a bar of 2% and 22% for predicting no change", "least_change_taken_as_resolved": "4%"}, "mean coordination number": {"bar": "missed, with an error in a change of 13% (15% among films), against a bar of 10% and 69% for predicting no change", "least_change_taken_as_resolved": "17%"}}}, "atoms_in_the_cell": {"O": 67, "Sn": 24, "W": 5, "Zn": 4}, "density_g_per_cm3": 6.551, "youngs_modulus_gpa": 101.564, "mean_coordination": 5.545, "mean_bond_length_angstrom": 2.032, "formation_energy_ev_per_atom": -1.815, "bulk_modulus_gpa": 89.154, "shear_modulus_gpa": 38.761, "failures": [], "structure_from_the_learned_potential": {"cubic_cell_side_angstrom": 10.97, "positions_angstrom": {"O": [[1.502, 0.665, 7.017], [4.567, 0.77, 7.972], [6.865, 6.119, 7.16], [6.406, 9.68, 7.608], [9.909, 1.266, 5.103], [10.494, 2.746, 7.187], [7.001, 10.021, 3.766], [8.103, 1.651, 8.738], [8.103, 1.505, 0.608], [1.608, 7.391, 6.795], [9.722, 5.101, 8.505], [3.636, 2.972, 0.37], [2.442, 9.249, 9.083], [1.065, 3.313, 10.573], [4.129, 5.57, 2.757], [4.554, 0.026, 4.281], [6.522, 3.527, 7.099], [3.479, 5.375, 0.452], [7.034, 1.86, 3.395], [2.765, 1.169, 9.487], [7.22, 4.868, 9.67], [7.816, 8.679, 5.573], [4.542, 4.656, 8.839], [5.84, 3.742, 4.436], [6.4, 0.895, 5.935], [9.051, 10.516, 6.859], [9.985, 7.636, 6.856], [2.777, 0.384, 0.911], [6.296, 7.487, 1.929], [5.35, 7.327, 10.604], [1.887, 0.193, 3.605], [7.442, 7.531, 9.174], [4.457, 7.481, 7.975], [3.953, 2.678, 3.027], [5.835, 2.157, 9.905], [2.393, 8.173, 4.474], [3.983, 5.642, 5.831], [0.204, 8.478, 1.413], [5.349, 8.043, 4.936], [10.851, 5.747, 1.169], [1.71, 4.092, 2.244], [0.539, 10.268, 10.772], [8.794, 8.074, 2.932], [0.119, 7.676, 9.533], [7.167, 5.806, 4.269], [0.198, 1.751, 1.573], [5.064, 10.147, 10.213], [1.509, 5.572, 9.095], [9.331, 3.792, 10.858], [8.618, 3.791, 5.31], [10.546, 1.302, 9.556], [6.692, 4.085, 1.582], [0.687, 2.821, 4.374], [0.086, 5.049, 6.035], [3.755, 2.177, 5.956], [9.048, 9.519, 9.344], [3.89, 9.566, 6.576], [10.731, 9.733, 4.633], [5.284, 0.538, 1.666], [7.733, 9.998, 0.596], [9.247, 0.094, 2.9], [10.919, 6.781, 3.699], [4.123, 8.802, 2.333], [8.778, 7.014, 0.616], [9.569, 3.84, 2.95], [2.494, 7.808, 0.405], [2.31, 3.205, 8.022]], "Sn": [[7.296, 3.256, 10.876], [4.488, 9.424, 8.507], [1.208, 1.207, 10.817], [10.785, 3.752, 1.358], [7.609, 3.893, 3.37], [8.332, 8.734, 7.636], [4.432, 0.993, 10.821], [2.838, 4.34, 9.753], [4.239, 7.128, 1.354], [0.253, 6.323, 7.833], [7.305, 0.32, 2.125], [7.014, 7.753, 3.794], [3.537, 7.56, 5.99], [8.824, 0.308, 10.08], [5.84, 5.127, 5.797], [0.118, 0.923, 3.469], [6.36, 1.703, 7.84], [7.177, 8.15, 0.171], [5.719, 9.914, 5.639], [5.751, 6.204, 8.916], [3.467, 10.562, 2.643], [8.857, 10.386, 4.834], [5.218, 1.886, 4.471], [0.548, 8.042, 5.175]], "W": [[1.329, 8.687, 10.355], [10.402, 3.469, 5.508], [2.905, 1.632, 7.463], [10.195, 7.214, 2.069], [3.442, 4.055, 1.975]], "Zn": [[8.046, 4.583, 7.695], [9.02, 5.739, 10.222], [10.49, 0.754, 7.143], [10.503, 3.307, 9.163]]}}, "structure_relaxed_by_dft": {"cubic_cell_side_angstrom": 10.895, "positions_angstrom": {"O": [[1.487, 0.629, 6.931], [4.551, 0.749, 7.925], [6.813, 6.081, 7.067], [6.341, 9.568, 7.606], [9.747, 1.362, 5.014], [10.454, 2.77, 7.065], [6.893, 9.944, 3.708], [8.073, 1.683, 8.699], [8.116, 1.502, 0.618], [1.57, 7.449, 6.774], [9.663, 5.055, 8.379], [3.626, 2.941, 0.378], [2.394, 9.173, 9.053], [1.069, 3.308, 10.499], [4.122, 5.524, 2.752], [4.496, 0.009, 4.297], [6.423, 3.504, 7.026], [3.488, 5.329, 0.454], [7.039, 1.841, 3.41], [2.747, 1.155, 9.407], [7.172, 4.817, 9.602], [7.719, 8.664, 5.541], [4.512, 4.569, 8.749], [5.77, 3.721, 4.391], [6.423, 0.847, 5.905], [8.958, 10.496, 6.85], [9.882, 7.581, 6.785], [2.75, 0.331, 0.892], [6.268, 7.36, 1.876], [5.298, 7.299, 10.473], [1.834, 0.052, 3.553], [7.464, 7.42, 9.107], [4.411, 7.376, 7.911], [3.935, 2.587, 3.015], [5.82, 2.121, 9.869], [2.354, 8.117, 4.396], [3.84, 5.572, 5.774], [0.195, 8.477, 1.435], [5.283, 7.946, 4.929], [10.825, 5.713, 1.235], [1.719, 4.045, 2.258], [0.456, 10.223, 10.696], [8.702, 8.055, 2.904], [0.058, 7.604, 9.492], [7.087, 5.79, 4.24], [0.185, 1.729, 1.57], [5.024, 10.044, 10.181], [1.561, 5.617, 9.01], [9.303, 3.807, 10.813], [8.554, 3.865, 5.372], [10.507, 1.314, 9.416], [6.72, 4.039, 1.608], [0.786, 2.706, 4.348], [0.196, 5.025, 5.928], [3.757, 2.166, 5.917], [8.987, 9.443, 9.283], [3.823, 9.5, 6.559], [10.602, 9.766, 4.678], [5.258, 0.548, 1.665], [7.667, 9.931, 0.567], [9.174, 0.052, 2.861], [10.786, 6.768, 3.722], [4.193, 8.736, 2.333], [8.736, 6.946, 0.612], [9.594, 3.794, 3.098], [2.449, 7.767, 0.458], [2.247, 3.177, 7.955]], "Sn": [[7.293, 3.233, 10.798], [4.435, 9.303, 8.486], [1.204, 1.207, 10.744], [10.729, 3.731, 1.39], [7.578, 3.886, 3.418], [8.27, 8.667, 7.576], [4.405, 0.973, 10.748], [2.814, 4.317, 9.681], [4.215, 7.072, 1.327], [0.261, 6.289, 7.745], [7.261, 0.315, 2.097], [6.925, 7.724, 3.747], [3.464, 7.504, 5.941], [8.813, 0.309, 10.009], [5.709, 5.107, 5.749], [0.104, 0.862, 3.462], [6.325, 1.705, 7.801], [7.136, 8.085, 0.146], [5.654, 9.818, 5.641], [5.737, 6.106, 8.836], [3.462, 10.469, 2.63], [8.706, 10.421, 4.835], [5.216, 1.848, 4.46], [0.518, 8.063, 5.133]], "W": [[1.263, 8.623, 10.322], [10.388, 3.471, 5.369], [2.877, 1.608, 7.408], [10.106, 7.19, 2.064], [3.455, 3.994, 1.987]], "Zn": [[8.09, 4.537, 7.343], [8.925, 5.745, 10.052], [10.408, 0.793, 7.147], [10.447, 3.313, 9.065]]}}, "run_times": ["melt and quench on the learned potential PET-MAD-S 1.6 (with VASP's single points, to correct its pressure), 6 runs (100 to 101 atoms): 2,093 to 4,737 s each on 16 vCPUs (AMD EPYC, Intel Xeon).", "r²SCAN+rVV10 relaxation in VASP, 6 runs (100 to 101 atoms): 953 to 7,071 s each on 16 vCPUs (AMD EPYC, Intel Xeon).", "r²SCAN response to a field in VASP, 4 runs (100 to 101 atoms): 1,787 to 3,752 s each on 16 vCPUs (AMD EPYC, Intel Xeon).", "r²SCAN+rVV10 force constants in VASP, 4 runs (100 to 101 atoms): 1,680 to 2,152 s each on 16 vCPUs (AMD EPYC).", "r²SCAN+rVV10 elastic constants in VASP, 6 runs (100 to 101 atoms): 1,962 to 3,361 s each on 16 vCPUs (AMD EPYC, Intel Xeon).", "HSE06 levels in VASP, 4 runs (100 to 101 atoms): 208 to 471 s each on 16 vCPUs (AMD EPYC).", "r²SCAN optical spectrum in VASP, 4 runs (100 to 101 atoms): 1,634 to 2,750 s each on 16 vCPUs (AMD EPYC)."]}